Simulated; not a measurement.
{"material": "Fe(110) on TiN(110) (rock salt structure)", "family": "metal films on conducting carbides and nitrides", "design": {"metal": "Fe(110)", "substrate": "TiN(110)"}, "interface": "Fe(110) on TiN(110) (rock salt structure)", "metal_structure": "bcc", "model": "A clean film on a clean face, at 0 K. It is strained to a common cell with at least six of its atoms to a layer, and never to a smaller one or a multiple of that, even where the two lattices match, so it usually meets the face at many different sites. The work of adhesion is the work to part them, or twice the metal's surface energy if that is less. The contact angle follows from it by the Young–Dupré equation.", "method": "r²SCAN+rVV10 with PAW at 450 eV, in the DFT code. The learned potential PET-MAD searched for the face's reconstruction and the film's placing, and DFT relaxed the lowest that it found, with the ceramic's lower half held and the film's outer layers rigid. There is no dipole correction. Each material's crystal and surface energy, and an insulator's band edges, were calculated once beforehand, and aren't among this design's timed runs.", "check_against_measurements": {"summary": "The work of adhesion was compared with published wetting, mostly read at second hand (Samsonov 1980, Xiao 1996, Nicholas 1998, Frage 2002, and others). Nearly all is of liquid drops, whose works were divided by 0.78, the median ratio of the liquids' measured tensions to the calculated surface energies. Only six pairs on these crystals were scored, too few for a verdict. Changes between Ag, Cu, Co and Ni on TiN were 0.89 J/m² off, against 1.68 for predicting none. The one change of substrate was 2.7 J/m² off, against a single doubtful angle for Co on ZrN, so the least change is supported only for a change of metal. On TiN and TiC, Ag, Cu, Co and Sn came out 0.5 to 1.2 J/m² too high. Pairs that reacted in the laboratory or were disputed were left out, though some are allowed here, such as Co on TiC. The angle was not scored, and the height is unchecked. Those six are all on the rock salt structure. Two that were found later, Cu on Mo₂C and Ag on Ti₂SnC, were missed by 0.1 and 0.2 J/m². The second was calculated to wet fully, so its value is just twice silver's surface energy. The other structures are unchecked, as are films of Sb, Bi and compounds.", "properties": {"work of adhesion": {"bar": "missed, with an error in a change of 1.30 J/m² where at most 0.45 was allowed, on 4 independent changes where 8 were needed", "least_change_taken_as_resolved": "1.5 J/m²"}}}, "warnings": ["PET-MAD has no spin and distorts iron films, so this placing is little better than random. A defect left in the film can lower the work by about 0.25 J/m².", "The pair was screened for reactions by a potential with no spin, which can miss this metal's."], "work_of_adhesion_J_per_m2": 3.73, "work_to_part_J_per_m2": 3.73, "work_to_part_before_sides_relax_J_per_m2": 4.11, "work_to_part_by_PET_MAD_J_per_m2": 4.24, "given_back_as_sides_relax_J_per_m2": {"film": 0.24, "ceramic": 0.14}, "contact_angle_degrees": 72, "metal_surface_energy_J_per_m2": 2.84, "ceramic_surface_energy_mean_of_both_faces_J_per_m2": 3.23, "first_layer_above_highest_ceramic_atom_angstrom": 1.96, "first_layer_to_nearest_ceramic_atom": {"Fe–Ti": {"least_angstrom": 2.44, "mean_angstrom": 2.6, "film_atoms": 9, "film_atoms_near_the_least": 8, "near_means_within_angstrom": 0.35}, "Fe–N": {"least_angstrom": 1.98, "mean_angstrom": 2.49, "film_atoms": 9, "film_atoms_near_the_least": 3, "near_means_within_angstrom": 0.35}}, "in_the_top_angstrom_of_a_cell_of_the_bare_face": "1 N and 1 Ti", "area_angstrom2": 50.5, "film_principal_strains": [-0.0133, -0.0133], "angle_as_laid_between_film_shortest_in_plane_bond_and_face_shortest_repeat_degrees": 35.3, "k_mesh": [4, 4, 1], "structure_relaxed_by_PET_MAD": {"cell_angstrom": [[5.975, 4.225, 0.0], [-5.975, 4.225, 0.0], [0.0, 0.0, 26.013]], "elements": ["Ti", "Ti", "Ti", "Ti", "N", "N", "N", "N", "Ti", "Ti", "Ti", "Ti", "N", "N", "N", "N", "Ti", "Ti", "Ti", "Ti", "N", "N", "N", "N", "Ti", "Ti", "Ti", "Ti", "N", "N", "N", "N", "Ti", "Ti", "Ti", "Ti", "N", "N", "N", "N", "Ti", "Ti", "Ti", "Ti", "N", "N", "N", "N", "Fe", "Fe", "Fe", "Fe", "Fe", "Fe", "Fe", "Fe", "Fe", "Fe", "Fe", "Fe", "Fe", "Fe", "Fe", "Fe", "Fe", "Fe", "Fe", "Fe", "Fe", "Fe", "Fe", "Fe", "Fe", "Fe", "Fe", "Fe", "Fe", "Fe", "Fe", "Fe", "Fe", "Fe", "Fe", "Fe"], "positions_angstrom": [[-1.494, 6.337, 5.639], [1.494, 2.112, 5.639], [1.494, 6.337, 5.639], [-1.494, 2.112, 5.639], [-1.494, 4.226, 5.5], [-4.482, 4.226, 5.5], [1.494, 4.226, 5.5], [4.481, 4.226, 5.5], [-2.988, 4.225, 6.86], [5.974, 4.225, 6.86], [-0.001, 4.225, 6.86], [2.987, 4.225, 6.86], [2.988, 2.112, 6.949], [-0.0, 2.112, 6.949], [-0.0, 6.338, 6.949], [2.988, 6.338, 6.949], [-1.494, 6.338, 8.447], [1.494, 2.113, 8.447], [1.494, 6.338, 8.447], [-1.494, 2.113, 8.447], [-1.494, 4.225, 8.447], [-4.482, 4.225, 8.447], [1.494, 4.225, 8.447], [4.481, 4.225, 8.447], [-2.986, 4.214, 9.929], [-0.01, 0.01, 9.937], [-0.0, 4.22, 9.938], [2.984, 4.238, 9.948], [2.961, 2.114, 9.949], [-0.026, 2.113, 9.977], [0.031, 6.338, 9.953], [-2.962, 2.111, 9.978], [-1.494, 6.346, 11.409], [1.428, 2.116, 11.492], [1.562, 6.339, 11.513], [-1.501, 2.107, 11.543], [-1.469, 4.22, 11.422], [-4.498, 4.223, 11.443], [1.492, 4.228, 11.468], [4.454, 4.228, 11.443], [-2.963, 4.311, 12.792], [-0.052, 8.344, 12.854], [-0.016, 4.37, 12.895], [2.983, 4.105, 12.924], [2.994, 2.086, 12.8], [0.094, 2.094, 13.155], [0.004, 6.362, 12.873], [-3.086, 2.124, 13.166], [-3.533, 3.428, 14.825], [-2.947, 6.127, 14.692], [-1.497, 2.098, 14.232], [-1.29, 4.488, 14.989], [0.033, 6.547, 14.838], [-5.296, 5.158, 14.777], [0.817, 3.213, 14.75], [2.183, 5.28, 14.929], [4.211, 3.92, 15.087], [-4.437, 2.594, 16.707], [-3.932, 5.04, 16.624], [-2.317, 1.231, 16.665], [-2.131, 3.486, 16.706], [-1.532, 6.176, 16.582], [-0.24, -0.155, 16.651], [-0.074, 2.226, 16.655], [0.463, 4.698, 16.532], [2.41, 3.307, 16.5], [-3.481, 3.725, 18.494], [-2.817, 6.072, 18.494], [-1.489, 2.317, 18.494], [-0.826, 4.664, 18.494], [-0.162, 7.011, 18.494], [-5.473, 5.134, 18.494], [1.166, 3.256, 18.494], [1.83, 5.603, 18.494], [3.822, 4.195, 18.494], [-4.809, 3.256, 20.512], [-4.145, 5.603, 20.512], [-2.817, 1.847, 20.512], [-2.153, 4.195, 20.512], [-1.489, 6.542, 20.512], [-0.826, 0.439, 20.512], [-0.162, 2.786, 20.512], [0.502, 5.134, 20.512], [2.494, 3.725, 20.512]]}, "structure_relaxed_by_DFT": {"cell_angstrom": [[5.975, 4.225, 0.0], [-5.975, 4.225, 0.0], [0.0, 0.0, 26.013]], "elements": ["Ti", "Ti", "Ti", "Ti", "N", "N", "N", "N", "Ti", "Ti", "Ti", "Ti", "N", "N", "N", "N", "Ti", "Ti", "Ti", "Ti", "N", "N", "N", "N", "Ti", "Ti", "Ti", "Ti", "N", "N", "N", "N", "Ti", "Ti", "Ti", "Ti", "N", "N", "N", "N", "Ti", "Ti", "Ti", "Ti", "N", "N", "N", "N", "Fe", "Fe", "Fe", "Fe", "Fe", "Fe", "Fe", "Fe", "Fe", "Fe", "Fe", "Fe", "Fe", "Fe", "Fe", "Fe", "Fe", "Fe", "Fe", "Fe", "Fe", "Fe", "Fe", "Fe", "Fe", "Fe", "Fe", "Fe", "Fe", "Fe", "Fe", "Fe", "Fe", "Fe", "Fe", "Fe"], "positions_angstrom": [[-1.494, 6.337, 5.639], [1.494, 2.112, 5.639], [1.494, 6.337, 5.639], [-1.494, 2.112, 5.639], [-1.494, 4.226, 5.5], [-4.482, 4.226, 5.5], [1.494, 4.226, 5.5], [4.481, 4.226, 5.5], [-2.988, 4.225, 6.86], [5.974, 4.225, 6.86], [-0.001, 4.225, 6.86], [2.987, 4.225, 6.86], [2.988, 2.112, 6.949], [-0.0, 2.112, 6.949], [-0.0, 6.338, 6.949], [2.988, 6.338, 6.949], [-1.494, 6.338, 8.447], [1.494, 2.113, 8.447], [1.494, 6.338, 8.447], [-1.494, 2.113, 8.447], [-1.494, 4.225, 8.447], [-4.482, 4.225, 8.447], [1.494, 4.225, 8.447], [4.481, 4.225, 8.447], [-2.984, 4.224, 9.96], [-0.002, -0.001, 9.96], [-0.003, 4.224, 9.963], [2.992, 4.223, 9.964], [2.974, 2.11, 9.95], [-0.007, 2.111, 9.955], [0.015, 6.337, 9.95], [-2.98, 2.111, 9.955], [-1.493, 6.335, 11.436], [1.449, 2.11, 11.507], [1.54, 6.334, 11.508], [-1.493, 2.109, 11.517], [-1.473, 4.216, 11.432], [-4.481, 4.222, 11.444], [1.494, 4.222, 11.459], [4.462, 4.228, 11.433], [-2.963, 4.256, 12.81], [-0.023, 8.41, 12.812], [0.001, 4.312, 12.866], [2.987, 4.128, 12.866], [2.988, 2.076, 12.887], [0.017, 2.094, 12.979], [0.001, 6.364, 12.886], [-3.005, 2.123, 12.979], [-3.524, 3.504, 15.068], [-2.846, 5.979, 14.841], [-1.496, 2.102, 14.382], [-1.004, 4.369, 15.17], [-0.146, 6.667, 14.837], [-5.444, 4.921, 15.074], [1.098, 3.075, 14.935], [1.884, 5.343, 14.939], [3.99, 4.053, 15.173], [-4.805, 2.998, 17.032], [-4.152, 5.398, 17.036], [-2.776, 1.617, 16.989], [-2.2, 3.984, 17.105], [-1.495, 6.315, 17.02], [-0.776, 0.186, 17.106], [-0.206, 2.56, 16.992], [0.512, 4.896, 17.034], [2.471, 3.504, 17.034], [-3.476, 3.466, 19.089], [-2.812, 5.814, 19.089], [-1.484, 2.058, 19.089], [-0.821, 4.405, 19.089], [-0.157, 6.753, 19.089], [-5.468, 4.875, 19.089], [1.171, 2.997, 19.089], [1.835, 5.344, 19.089], [3.827, 3.936, 19.089], [-4.804, 2.997, 21.107], [-4.14, 5.344, 21.107], [-2.812, 1.589, 21.107], [-2.148, 3.936, 21.107], [-1.484, 6.283, 21.107], [-0.821, 0.18, 21.107], [-0.157, 2.528, 21.107], [0.507, 4.875, 21.107], [2.499, 3.466, 21.107]]}, "run_times": ["search of a film's placings with PET-MAD (84 atoms): 84 s on 16 vCPUs (AMD EPYC).", "r²SCAN+rVV10 relaxation of a slab, 7 runs (36 to 84 atoms): 49 to 1,848 s each on 16 vCPUs (AMD EPYC, Intel Xeon)."]}